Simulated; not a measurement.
{"formula": "V2Ru3Zn", "space_group": "P4/mmm", "property": "Mössbauer parameters", "of": {"nucleus": "99Ru"}, "method": {"name": "r²SCAN", "program": "dft", "known_error": "In our tests its isomer shifts missed 11 measured ones by 0.06 mm/s on average, of a range of 1.9."}, "notes": ["The parameters are for atoms at rest. Velocities are for the γ ray of 89.4 keV. The coupling is eQVzz, for the excited level's tabulated quadrupole moment Q of +231 mb (Stone, IAEA, INDC(NDS)-0833, 2021). A site's number counts its element's sites in the structure's order.", "The hyperfine field rests on the calculated magnetic order, leaves out its orbital and dipolar parts, which can be as large, and isn't given as a value. In our tests on two oxides, with parallel spins, it was 0.9 and 2.9 times the measured one.", "The isomer shift is against Ru metal, from the density at the nucleus by a straight line that is fitted to the measured shifts of 11 sites. Four of those are complex ions, which we calculated in salts of our own choice. We haven't compared this nucleus's calculated couplings with measured ones.", "The gradients are those of the magnetic state, whose order, uneven filling of the orbitals or slight distortion can give a site a gradient or an asymmetry that the structure's symmetry forbids."], "caution": "The crystal's structure or ground state is in some doubt; see the notes after the results.", "structure": {"cell": {"a": 2.992, "c": 8.955}, "sites": [["V", "2g", 0, 0, 0.1744], ["Ru", "1c", 0.5, 0.5, 0], ["Ru", "2h", 0.5, 0.5, 0.3221], ["Zn", "1b", 0, 0, 0.5]], "relaxed_in": "r²SCAN", "starting_structure": "a calculated one from the Open Quantum Materials Database"}, "values": {"sites": {"Ru1": {"isomer_shift_mm_per_s": 0.05, "quadrupole_coupling_mm_per_s": -0.23, "Vzz_1e21_V_per_m2": -2.91, "asymmetry": 0, "Vzz_axis": "along c (towards a neighbouring Ru)", "contact_hyperfine_field_T": null}, "Ru2": {"isomer_shift_mm_per_s": -0.15, "quadrupole_coupling_mm_per_s": -0.25, "Vzz_1e21_V_per_m2": -3.24, "asymmetry": 0, "Vzz_axis": "along c", "contact_hyperfine_field_T": null}}, "mean_isomer_shift_mm_per_s": -0.08}, "ground_state": {"method": "r²SCAN", "program": "dft", "energy_above_hull_meV_per_atom": 0, "magnetic_order": "ferromagnetic", "kind_of_order_is_decided_in_this_method": false}, "notes_on_the_results": {"notes": ["At Ru1 the calculation gives a contact hyperfine field of −0.4 T, counted as positive along the crystal's net spin moment.", "At Ru2 the calculation gives a contact hyperfine field of +0.2 T, counted as positive along the crystal's net spin moment.", "By Löwdin's projections, Ru1's d orbitals hold 7.33 electrons, and dxy + dx²−y² − (dxz + dyz)/2 − dz² is +0.02, with z along the axis of Vzz; Ru2's d orbitals hold 7.52 electrons, and dxy + dx²−y² − (dxz + dyz)/2 − dz² is −0.06, with z along the axis of Vzz. These counts move charge from anions to cations, so they compare only between sites with like neighbours, and to about 0.03 electron. A positive imbalance makes Vzz more positive, but uneven p orbitals, which aren't counted, often outweigh it.", "The remaining notes are on the crystal's structure and ground state.", "DFT often gives a metal weak moments that the real one lacks, so this one's may not be real."]}, "run_times": {"this_property": ["r²SCAN single point with electric field gradients, 2 runs (6 atoms, spin-polarised): 49 s (2,250 k-points) and 85 s (4,800 k-points) on 16 vCPUs (AMD EPYC).", "r²SCAN single point (6 atoms, 1,152 k-points, spin-polarised): 1.8 min on 4 vCPUs (AMD EPYC).", "Together these used 43 vCPU-minutes."]}}